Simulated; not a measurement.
{"formula": "ZrGeO4", "space_group": "I4_1/a", "property": "formation and cohesive energy", "units": {"formation energy": "eV per atom", "cohesive energy": "eV per atom"}, "notes": ["The measured volume is a single paper's, mostly at room temperature, and other papers' can differ from it by 1 or 2%.", "These energies are for 0 K, without zero-point motion, and without spin–orbit coupling unless their method names it.", "The starting structure is a measured one from the Crystallography Open Database, with 12 atoms in the primitive cell.", "A method without structure_from relaxed the crystal itself. Its time sums all of its runs on this crystal, with any search of magnetic orders. A method with structure_from starts from that ground state, whose runs its time leaves out, and so does one with relaxed_again_from, which then relaxes the crystal by its own method. Runs on elements and free atoms, which many crystals share, are mostly left out too. Machines differ, so like runs' times can differ severalfold. K-points are counted before symmetry."], "calculated": {"the local density approximation": [{"method": "LDA", "program": "our DFT code", "notes": ["Its PAW files were made for PBE, and in tests two programs' LDA formation energies typically differed by 0.01 eV per atom, and by 0.02 in oxides."], "values": {"formation energy": -2.937}, "volume_above_measured_percent": -2.6, "vCPU_hours": 0.092, "longest_run": "Our DFT code, LDA single point (12 atoms, 432 k-points): 26 s on 4 vCPUs (Intel Xeon)"}], "GGAs": [{"method": "BLYP", "program": "our DFT code", "values": {"formation energy": -2.56}, "volume_above_measured_percent": 6.5, "vCPU_hours": 0.091, "longest_run": "Our DFT code, BLYP single point (12 atoms, 288 k-points): 21 s on 4 vCPUs (Intel Xeon)"}, {"method": "PBE", "program": "our DFT code", "values": {"formation energy": -2.514}, "volume_above_measured_percent": 3.3, "vCPU_hours": 0.073, "longest_run": "Our DFT code, PBE single point with band energies (12 atoms, 75 k-points, bands at 81 k-points): 20 s on 4 vCPUs (Intel Xeon)"}, {"method": "PBEsol", "program": "our DFT code", "values": {"formation energy": -2.644}, "volume_above_measured_percent": -0.1, "vCPU_hours": 0.089, "longest_run": "Our DFT code, PBEsol single point with band energies (12 atoms, 75 k-points, bands at 81 k-points): 27 s on 4 vCPUs (Intel Xeon)"}, {"method": "revPBE", "program": "our DFT code", "values": {"formation energy": -2.334}, "volume_above_measured_percent": 5.1, "vCPU_hours": 0.087, "longest_run": "Our DFT code, revPBE single point (12 atoms, 288 k-points): 20 s on 4 vCPUs (Intel Xeon)"}, {"method": "RPBE", "program": "our DFT code", "values": {"formation energy": -2.315}, "volume_above_measured_percent": 5.8, "vCPU_hours": 0.09, "longest_run": "Our DFT code, RPBE single point with band energies (12 atoms, 75 k-points, bands at 81 k-points): 24 s on 4 vCPUs (Intel Xeon)"}], "GGAs with dispersion forces": [{"method": "BEEF-vdW", "program": "VASP 6.6.1", "values": {"formation energy": -2.524}, "volume_above_measured_percent": 4.2}, {"method": "optB86b-vdW", "program": "VASP 6.6.1", "values": {"formation energy": -2.742}, "volume_above_measured_percent": 1.5}, {"method": "optB88-vdW", "program": "VASP 6.6.1", "values": {"formation energy": -2.794}, "volume_above_measured_percent": 2.6}, {"method": "PBE+D3", "program": "our DFT code", "values": {"formation energy": -2.602}, "volume_above_measured_percent": 1.6, "vCPU_hours": 0.076, "longest_run": "Our DFT code, PBE+D3 single point with band energies (12 atoms, 75 k-points, bands at 81 k-points): 13 s on 4 vCPUs (Intel Xeon)"}, {"method": "rev-vdW-DF2", "program": "VASP 6.6.1", "values": {"formation energy": -2.719}, "volume_above_measured_percent": 1.7}, {"method": "revPBE+D3", "program": "our DFT code", "values": {"formation energy": -2.514}, "volume_above_measured_percent": 1.6, "vCPU_hours": 0.088, "longest_run": "Our DFT code, revPBE+D3 single point (12 atoms, 288 k-points): 20 s on 4 vCPUs (Intel Xeon)"}, {"method": "rVV10", "program": "VASP 6.6.1", "values": {"formation energy": -2.711}, "volume_above_measured_percent": 4.9}, {"method": "vdW-DF-cx", "program": "VASP 6.6.1", "values": {"formation energy": -2.702}, "volume_above_measured_percent": 0.5}, {"method": "vdW-DF2", "program": "VASP 6.6.1", "values": {"formation energy": -2.735}, "volume_above_measured_percent": 8.9}, {"method": "vdW-DF3-opt2", "program": "VASP 6.6.1", "values": {"formation energy": -2.76}, "volume_above_measured_percent": 1.3}], "meta-GGAs": [{"method": "LAK", "program": "VASP 6.6.1", "values": {"formation energy": -2.818}, "volume_above_measured_percent": 3.5}, {"method": "MS2", "program": "VASP 6.6.1", "values": {"formation energy": -2.688}, "volume_above_measured_percent": 0.5}, {"method": "revTPSS", "program": "VASP 6.6.1", "notes": ["In our tests this functional took one or more elements, which it isn't run on, to energies that seem too low by over 0.1 eV per atom. A compound could do the same."], "values": {"formation energy": -2.599}, "volume_above_measured_percent": 1.8}, {"method": "r²SCAN", "program": "our DFT code", "values": {"formation energy": -2.801, "cohesive energy": 6.29}, "volume_above_measured_percent": 0.7, "vCPU_hours": 0.082, "longest_run": "Our DFT code, r²SCAN single point with band energies (12 atoms, 75 k-points, bands at 81 k-points): 21 s on 4 vCPUs (Intel Xeon)", "notes_on_the_results": {"notes": ["Its formation energy is from ω-Zr (space group P6/mmm, lower in r²SCAN than its usual form), Ge (space group Fd-3m) and O₂ molecules."]}}, {"method": "r²SCAN", "program": "VASP 6.6.1", "values": {"formation energy": -2.796, "cohesive energy": 6.26}, "volume_above_measured_percent": 1.0, "notes_on_the_results": {"notes": ["Its formation energy is from ω-Zr (space group P6/mmm, lower in r²SCAN than its usual form), Ge (space group Fd-3m) and O₂ molecules."]}}, {"method": "r²SCAN+D3", "program": "our DFT code", "values": {"formation energy": -2.844}, "volume_above_measured_percent": -0.1, "vCPU_hours": 0.1, "longest_run": "Our DFT code, r²SCAN+D3 single point with band energies (12 atoms, 75 k-points, bands at 81 k-points): 23 s on 4 vCPUs (Intel Xeon)"}, {"method": "r²SCAN+D4", "program": "our DFT code", "values": {"formation energy": -2.859}, "volume_above_measured_percent": 0.1, "vCPU_hours": 0.091, "longest_run": "Our DFT code, r²SCAN+D4 single point with band energies (12 atoms, 75 k-points, bands at 30 k-points): 17 s on 4 vCPUs (Intel Xeon)"}, {"method": "r²SCAN+rVV10", "program": "our DFT code", "values": {"formation energy": -2.875, "cohesive energy": 6.45}, "volume_above_measured_percent": 0.0, "vCPU_hours": 0.047, "longest_run": "Our DFT code, r²SCAN+rVV10 single point (12 atoms, 75 k-points, spin-polarised): 10 s on 4 vCPUs (Intel Xeon Platinum 8259CL)", "notes_on_the_results": {"notes": ["Its formation energy is from ω-Zr (space group P6/mmm, lower in r²SCAN+rVV10 than its usual form), Ge (space group Fd-3m) and O₂ molecules."]}}, {"method": "SCAN", "program": "VASP 6.6.1", "values": {"formation energy": -2.815}, "volume_above_measured_percent": 0.7}], "hybrid functionals": [{"method": "B3LYP", "program": "our DFT code", "values": {"formation energy": -2.738}, "volume_above_measured_percent": 2.8, "vCPU_hours": 0.31, "longest_run": "Our DFT code, B3LYP relaxation (12 atoms, 32 k-points, 6 steps): 35 s on 16 vCPUs (Intel Xeon)"}, {"method": "HSE06", "program": "our DFT code", "values": {"formation energy": -2.663}, "volume_above_measured_percent": -0.1, "vCPU_hours": 0.22, "longest_run": "Our DFT code, HSE06 relaxation (12 atoms, 32 k-points, 5 steps): 19 s on 16 vCPUs (AMD EPYC)"}, {"method": "HSE06+D3", "program": "our DFT code", "values": {"formation energy": -2.737}, "volume_above_measured_percent": -2.0, "vCPU_hours": 0.32, "longest_run": "Our DFT code, HSE06+D3 relaxation (12 atoms, 32 k-points, 5 steps): 28 s on 16 vCPUs (Intel Xeon)"}, {"method": "HSEsol", "program": "our DFT code", "values": {"formation energy": -2.775}, "volume_above_measured_percent": -2.3, "vCPU_hours": 0.47, "longest_run": "Our DFT code, HSEsol relaxation (12 atoms, 32 k-points, 6 steps): 61 s on 16 vCPUs (Intel Xeon)"}, {"method": "PBE0", "program": "our DFT code", "values": {"formation energy": -2.678}, "volume_above_measured_percent": -0.1, "vCPU_hours": 0.24, "longest_run": "Our DFT code, PBE0 relaxation (12 atoms, 32 k-points, 5 steps): 22 s on 16 vCPUs (Intel Xeon)"}, {"method": "r²SCAN0", "program": "our DFT code", "values": {"formation energy": -2.868}, "volume_above_measured_percent": -1.3, "vCPU_hours": 0.39, "longest_run": "Our DFT code, r²SCAN0 relaxation (12 atoms, 32 k-points, 5 steps): 54 s on 16 vCPUs (Intel Xeon)"}, {"method": "r²SCANh", "program": "our DFT code", "values": {"formation energy": -2.828}, "volume_above_measured_percent": -0.2, "vCPU_hours": 0.3, "longest_run": "Our DFT code, r²SCAN single point (12 atoms, 288 k-points): 26 s on 4 vCPUs (Intel Xeon)"}]}, "without_a_value": [{"methods": ["AM05 in VASP"], "why": "It gave no result. The electrons did not reach self-consistency."}, {"methods": ["OFR2 in VASP"], "why": "Our set-up doesn't run it."}]}